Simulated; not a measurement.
{"formula": "LaGdO2Te", "space_group": "I4mm", "property": "electric field gradients and quadrupole couplings", "method": {"name": "r²SCAN", "program": "dft", "known_error": "In our tests on 74 crystals, none a known magnet or with a U, 83 quadrupole couplings lay typically 10% from the measured ones, but small ones can be far off, and in four salts with nearly degenerate d orbitals Fe's Mössbauer splittings were mostly 1.6 to 3 times too large."}, "notes": ["The gradients are for atoms at rest. Vzz is the tensor's principal value of largest size. A coupling is the size of eQVzz/h, for the isotope's tabulated quadrupole moment Q (Stone, IAEA, INDC(NDS)-0833, 2021).", "Spin–orbit coupling is left out, which can move the gradients at and beside Gd and Te. In our tests it moved some heavy elements' by next to nothing, and Bi's in Bi₂Se₃ by over half.", "The gradient at Gd is less sure than the known error says: in our tests on three metals, Gd's was 0.4 to 1.6 times the measured one.", "The gradients are those of the magnetic state, whose order, uneven filling of the orbitals or slight distortion can give a site a gradient or an asymmetry that the structure's symmetry forbids. Where it makes a site's atoms differ, the largest is given. An NQR line leaves out the hyperfine field of that order, which would split it.", "The remaining notes are on the crystal's structure and ground state.", "The gap in r²SCAN is typically 20 to 30% too narrow, by our tests.", "With spin–orbit coupling a gap in r²SCAN is usually too narrow, so it needn't be nearer the real one than the gap without.", "r²SCAN can choose the wrong magnetic order, or give one to a crystal that really has none."], "structure": {"cell": {"a": 4.045, "c": 12.91}, "sites": [["La", "2a", 0, 0, 0], ["Gd", "2a", 0, 0, 0.3204], ["O", "4b", 0, 0.5, 0.4039], ["Te", "2a", 0, 0, 0.6625]], "relaxed_in": "r²SCAN", "starting_structure": "a calculated one from the Open Quantum Materials Database"}, "values": {"sites": {"La": {"Vzz_1e21_V_per_m2": 6.64, "asymmetry": 0.0, "Vzz_axis": "along c", "isotope": "139La", "quadrupole_coupling_size_MHz": 33.1, "highest_NQR_line_MHz": 7.09}, "Gd": {"Vzz_1e21_V_per_m2": 17.9, "asymmetry": 0.0, "isotope": "155Gd", "quadrupole_coupling_size_MHz": 550, "highest_NQR_line_MHz": 275}, "O": {"Vzz_1e21_V_per_m2": -1.14, "asymmetry": 0.03, "isotope": "17O", "quadrupole_coupling_size_MHz": 0.703, "highest_NQR_line_MHz": 0.211}, "Te": {"Vzz_1e21_V_per_m2": -0.64, "asymmetry": 0.0}}}, "ground_state": {"method": "r²SCAN", "program": "dft", "energy_above_hull_meV_per_atom": 13, "magnetic_order": "antiferromagnetic"}, "run_times": {"this_property": ["r²SCAN single point with electric field gradients (10 atoms, 200 k-points, spin-polarised): 1.9 min on 4 vCPUs (Intel Xeon)."]}}